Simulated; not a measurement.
{"formula": "Sc2Pt2GaGe3", "space_group": "Cm", "property": "orbital make-up of the electronic states", "method": {"name": "r²SCAN, with Löwdin's projections of the states", "program": "our DFT code", "known_error": "In our tests on 61 crystals, our DFT code and VASP agreed within 0.05 eV on a centre and 1 point on a share nine times in ten, but another choice of orbitals often changes a share by 10 to 60% of itself, and typically moves a centre by 0.1 eV, or by 0.3 for an early metal's d and 0.7 for a metal's p."}, "notes": ["Our DFT code projects the states on free atoms' orbitals, made orthogonal by Löwdin's method, and our own script averages over energy, so counts and shares are approximate.", "A shell's centre is the mean energy of the middle 80% of its filled states, over all its element's atoms, and its marks are the means around their 10% and 90% points. Its count includes its share of the bonds, so a formally empty shell has one too.", "Energies are from the Fermi level, and states are counted down to −12 eV, or −17 for Sc 3d, Ga 4s, Ga 4p, Ge 4s and Ge 4p. A shell may have gaps between its marks, so its centre is a mean and needn't be a level. Weight in a distant band can pull a mark far out, and the centre too.", "Densities of states are of both spins, and are converged to about 5%, except beside narrow peaks and in dips. Those at the Fermi level are averaged over about 0.1 eV, so beside a steep edge they take in its tail.", "The rest of the states lies in shells that aren't named, such as most elements' outer s, or in no orbital, as between the atoms. Most metals' empty p shells aren't projected on, so their neighbours' counts and shares take in part of that weight.", "The d shell of Sc is wide enough to take in part of the neighbours' states, so its weight in the filled states and at the Fermi level can be too high.", "These states are calculated without spin–orbit coupling, which would split Pt 5d."], "caution": "The crystal's structure or ground state is in some doubt; see the notes after the results.", "structure": {"cell": {"a": 10.478, "b": 4.094, "c": 6.533, "beta": 96.5}, "sites": [["Sc", "2a", 0, 0, 0], ["Sc", "2a", 0.1864, 0, 0.5101], ["Pt", "2a", 0.2638, 0, 0.0223], ["Pt", "2a", 0.9099, 0, 0.5187], ["Ga", "2a", 0.4665, 0, 0.3012], ["Ge", "2a", 0.5091, 0, 0.7091], ["Ge", "2a", 0.7194, 0, 0.2283], ["Ge", "2a", 0.7516, 0, 0.7939]], "relaxed_in": "r²SCAN", "starting_structure": "a calculated one from the Open Quantum Materials Database"}, "values": {"filled_shells": {"Sc 3d": {"electrons_per_atom": 1.9, "centre_eV": -2.36, "lower_mark_eV": -6.9, "upper_mark_eV": -0.5}, "Pt 5d": {"electrons_per_atom": 8.9, "centre_eV": -4.14, "lower_mark_eV": -6.0, "upper_mark_eV": -2.2}, "Ga 4s": {"electrons_per_atom": 1.2, "centre_eV": -6.77, "lower_mark_eV": -10.3, "upper_mark_eV": -1.7}, "Ga 4p": {"electrons_per_atom": 2.3, "centre_eV": -3.71, "lower_mark_eV": -9.1, "upper_mark_eV": -0.8}, "Ge 4s": {"electrons_per_atom": 1.4, "centre_eV": -9.09, "lower_mark_eV": -11.5, "upper_mark_eV": -3.0}, "Ge 4p": {"electrons_per_atom": 2.9, "centre_eV": -3.82, "lower_mark_eV": -7.6, "upper_mark_eV": -1.0}}, "states_at_the_fermi_level_per_eV_per_atom": 0.22, "mean_states_per_eV_per_atom_in_ranges_from_the_fermi_level": {"−1.5 to 0 eV": 0.43, "−0.3 to 0 eV": 0.22, "0 to 0.3 eV": 0.23, "0 to 1.5 eV": 0.42}, "shares_at_the_fermi_level_percent": {"Sc 3d": 41, "Ge 4p": 23, "Pt 5d": 14, "Ga 4p": 10, "Ge 4s": 3, "Ga 4s": 2, "the rest": 7}, "states_at_the_fermi_level_per_eV_per_atom_of_its_element": {"Sc 3d": 0.36, "Pt 5d": 0.12, "Ga 4s": 0.04, "Ga 4p": 0.18, "Ge 4s": 0.018, "Ge 4p": 0.14}}, "ground_state": {"method": "r²SCAN", "program": "our DFT code", "energy_above_hull_meV_per_atom": 90, "magnetic_order": "none"}, "notes_on_the_results": {"notes": ["Within 1.5 eV of the Fermi level the density of states, per eV and atom and averaged over about 0.1 eV, is highest (0.93) at +1.35 eV. Within 1.5 eV of the Fermi level it is lowest (0.22) at −0.05 eV.", "The remaining notes are on the crystal's structure and ground state.", "The crystal's relaxation moved far from the starting structure."]}, "run_times": {"this_property": ["Our DFT code, r²SCAN single point with density of states (8 atoms, 486 k-points, 2,890-point k-mesh for the density of states): 70 s on 16 vCPUs (AMD EPYC)."]}}